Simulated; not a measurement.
{"formula": "V4MnRu", "space_group": "P4/mmm", "property": "plasma frequency and Fermi velocity", "method": {"name": "r²SCAN", "program": "The DFT code and BoltzTraP2 26.3.1", "known_error": "In our tests on 28 metals, its plasma frequencies missed the measured ones by 13% in the median and were mostly too high, most of all in the magnets Fe and FeSn, at 1.7 and 2.6 times the measured."}, "notes": ["BoltzTraP2 interpolated the bands from 364 irreducible k-points. The sums over the Fermi surface are at 300 K, without spin–orbit coupling. The plasma frequency is Drude's, unscreened. All electrons are taken to have one mean free path λ, which isn't calculated. Correlations that make electrons heavier are left out.", "These are the figures of the magnetic order that is given, and can change much with that order.", "The remaining notes are on the crystal's structure and ground state.", "r²SCAN can give a metal moments that are too large, or that the real one lacks, and can choose the wrong order."], "structure": {"cell": {"a": 2.956, "c": 8.99}, "sites": [["V", "2g", 0, 0, 0.3306], ["V", "2h", 0.5, 0.5, 0.1639], ["Mn", "1a", 0, 0, 0], ["Ru", "1d", 0.5, 0.5, 0.5]], "relaxed_in": "r²SCAN", "starting_structure": "a calculated one from the Open Quantum Materials Database"}, "values": {"plasma_frequency_eV": 3.64, "rms_fermi_velocity_1e5_m_per_s": 3.81, "resistivity_times_mean_free_path_1e-16_ohm_m2": 17.0, "lowest_plasma_frequency_eV": 2.4, "highest_plasma_frequency_eV": 4.12, "resistivity_times_mean_free_path_along_best_axis_1e-16_ohm_m2": 13.0, "resistivity_times_mean_free_path_along_worst_axis_1e-16_ohm_m2": 42.9}, "ground_state": {"method": "r²SCAN", "program": "dft", "energy_above_hull_meV_per_atom": 27, "magnetic_order": "antiferromagnetic"}, "notes_on_the_results": {"notes": ["The plasma frequency is 4.12 eV in the ab plane and 2.40 along c, with a root mean square of 3.64. On their own k-mesh, these sums have 0.46 states per eV and atom at the Fermi level.", "The resistivity times λ is 13.0 × 10⁻¹⁶ Ω m² in the ab plane and 42.9 along c, with a harmonic mean of 17.0."]}, "run_times": {"this_property": ["r²SCAN single point with band energies, 5 runs (12 atoms, 576 k-points, spin-polarised): from 18 s (bands at 63 k-points) to 41 s (bands at 320 k-points) on 16 vCPUs (AMD EPYC), summing to 2.5 min.", "BoltzTraP2, band interpolation and Boltzmann transport, 3 runs (12 atoms): from 6 s (22 bands, 63 irreducible k-points) to 7 s (24 bands, 364 irreducible k-points) on 4 vCPUs (AMD EPYC), summing to 20 s.", "Together these used 41 vCPU-minutes."]}}